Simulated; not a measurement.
{"formula": "ZrNi5", "space_group": "F-43m", "property": "sound speeds, the Debye temperature, and rough estimates of the thermal conductivity", "method": {"name": "Christoffel's equation for sound, starting from the crystal as relaxed in r²SCAN+rVV10", "program": "dft", "run_in": "r²SCAN+rVV10", "by_quantity": ["Debye temperature, longitudinal speed of sound, transverse speed of sound: r²SCAN+rVV10, from the elastic constants"], "in_general": "The elastic constants, from strained cells in the ground state's own method, give the speeds and the Debye temperature. Cahill's model gives the conductivity of a glass, and Slack's formula a rough one for the crystal, with no scattering calculated and the anharmonicity guessed from Poisson's ratio. In our test on 51 measured crystals, with r²SCAN's elastic constants, Slack's was typically off by a factor of 2.6, either way. The ground state's own program gives the stresses. Our own scripts fit the elastic constants to them, and apply the published formulas."}, "values": {"longitudinal_sound_speed_of_a_polycrystal_in_km/s": 6.2, "shear_sound_speed_of_a_polycrystal_in_km/s": 3.39, "Debye_mean_of_the_sound_speeds_in_km/s": 3.77, "highest_sound_speed_in_any_direction_in_km/s": 6.31, "lowest_sound_speed_in_any_direction_in_km/s": 3.19, "acoustic_impedance_of_a_polycrystal_in_MRayl": 54.5, "Debye_temperature_from_the_elastic_constants_in_K": 489, "least_lattice_thermal_conductivity_at_300_K_by_Cahill's_model_in_W/(m_K)": 1.15, "lattice_thermal_conductivity_at_300_K_by_Slack's_formula_in_W/(m_K)": null}, "structure": {"cell": {"a": 6.625}, "sites": [["Zr", "4a", 0, 0, 0], ["Ni", "4c", 0.25, 0.25, 0.25], ["Ni", "16e", 0.6235, 0.6235, 0.6235]], "relaxed_in": "r²SCAN+rVV10", "starting_structure": "a calculated one from the Materials Project"}, "notes_on_the_results": {"notes": ["Sound, from the elastic constants by the DFT code's r²SCAN+rVV10: in a polycrystal 6.20 km/s lengthwise and 3.39 in shear, from a bulk modulus of 204 GPa, a shear modulus of 101 GPa and a density of 8.79 g/cm³. Its acoustic impedance is 54.5 MRayl.", "The three waves' speeds in km/s are 6.06, 3.53 and 3.53 along a. Over all directions they range from 3.19 to 6.31.", "Debye temperature: 489 K, from a mean speed of 3.77 km/s, which is over the single crystal's directions and weights the slowest waves most.", "Cahill's model gives 1.15 W/(m K) at 300 K for the conductivity that its lattice would have as a glass, which is roughly the least that it could have.", "In r²SCAN+rVV10 it is a metal, whose electrons carry and scatter heat, so Slack's estimate is left out."]}, "run_times": {"this_calculation": ["r²SCAN+rVV10 relaxation in a fixed cell for the elastic constants, 3 runs (6 atoms, 15×15×15 k-mesh, spin-polarised): from 60 s (3 steps) to 7.2 min (4 steps) on 16 vCPUs (Intel Xeon), summing to 15 min."]}}